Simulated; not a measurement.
{"formula": "Ra2Cu2NpSe5", "space_group": "C2/m", "property": "Mössbauer parameters", "of": {"nucleus": "237Np"}, "method": {"name": "r²SCAN+rVV10", "program": "dft", "known_error": "In our tests its isomer shifts missed 6 measured ones by 6 mm/s on average, of a range of 92."}, "notes": ["The parameters are for atoms at rest. They are calculated with harder PAW data than usual. Velocities are for the γ ray of 59.54 keV. The coupling is eQVzz, for the ground level's tabulated quadrupole moment Q of +3886 mb (Stone, IAEA, INDC(NDS)-0833, 2021).", "The isomer shift is against NpAl₂, from the density at the nucleus by a straight line that is fitted to the measured shifts of 6 sites. So few sites, of which only one is in a metal, make the known error itself unsure. The one of Np(VI) was missed by 16 mm/s when it was left out of the fit. We haven't compared this nucleus's calculated couplings with measured ones.", "Spin–orbit coupling is left out, which can move the gradients at and beside Np. In our tests it moved some heavy elements' by next to nothing, and Bi's in Bi₂Se₃ by over half.", "The gradients are those of the magnetic state, whose order, uneven filling of the orbitals or slight distortion can give a site a gradient or an asymmetry that the structure's symmetry forbids.", "The remaining notes are on the crystal's structure and ground state.", "Nearly all the compounds of Ra from which the hull is built are copies of like elements' compounds, so a missing competing phase is likelier than usual.", "A partly filled 5f shell has several states in r²SCAN, and a calculation can end in one that is up to 0.1 eV per atom above the lowest, with another gap and another ranking of the magnetic orders.", "The ground state's moments on neptunium are the spins alone, without the orbital moments that spin–orbit coupling brings. The real moments on neptunium, and their order, may be quite different, or they may vanish.", "r²SCAN puts the filled 5f levels of neptunium too high and the empty ones too low, so the real gap may be much wider than r²SCAN's.", "r²SCAN+rVV10 can choose the wrong magnetic order, or give one to a crystal that really has none."], "caution": "The crystal's structure or ground state is in some doubt; see the notes after the results.", "structure": {"cell": {"a": 14.372, "b": 4.259, "c": 9.731, "beta": 115.62}, "sites": [["Ra", "4i", 0.1775, 0, 0.7003], ["Cu", "4i", 0.4506, 0, 0.7097], ["Np", "2a", 0, 0, 0], ["Se", "2d", 0, 0.5, 0.5], ["Se", "4i", 0.1415, 0, 0.3083], ["Se", "4i", 0.3868, 0, 0.0608]], "relaxed_in": "r²SCAN+rVV10", "starting_structure": "a guess, made by putting other elements into another crystal's structure, with its cell estimated from like compounds, by learned potentials and a fit to DFT's volumes"}, "values": {"sites": {"Np": {"isomer_shift_mm_per_s": 6, "quadrupole_coupling_mm_per_s": null}}}, "ground_state": {"method": "r²SCAN+rVV10", "program": "dft", "energy_above_hull_meV_per_atom": 0, "magnetic_order": "antiferromagnetic"}, "notes_on_the_results": {"notes": ["At Np the calculation gives a quadrupole coupling eQVzz of +21.15 mm/s, from Vzz = +10.8 at 86° to its shortest bond (to Se) and η = 0.80, with Vzz in 10²¹ V/m².", "No quadrupole coupling is given as a value, since the f shell may be partly filled, and this calculation can't be relied on for which of its orbitals are filled.", "No hyperfine field is given, since at Np it usually comes mostly from the 5f electrons' orbital moment, which needs spin–orbit coupling.", "The remaining notes are on the crystal's structure and ground state.", "The ground state's band edges weren't searched for again with spin–orbit coupling, so its gap with that may be too wide."]}, "run_times": {"this_property": ["r²SCAN+rVV10 single point with electric field gradients (20 atoms, 96 k-points, spin-polarised, 800 eV cutoff): 6.8 min on 16 vCPUs (AMD EPYC)."]}}